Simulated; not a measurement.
{"material": "amorphous Ge₂₃Te₄₁S₃₆", "family": "selector and phase-change alloys", "design": {"base": "Te", "second": "Ge", "second_percent": 23, "third": "S", "third_percent": 36, "fourth": null, "fourth_percent": 0}, "nominal_atomic_percent": {"Ge": 23.0, "S": 36.0, "Te": 41.0}, "method": "One cell of this glass, which learned potentials quenched from the melt and DFT then relaxed. One cell's values scatter about the glass's. The melts were cooled under a load, which was chosen to bring six trial glasses near their measured densities. So fast a quench leaves more disorder than a real glass has, and the composition may really crystallise or unmix. VASP then calculated the cells in r²SCAN+rVV10 at one k-point, without spin. A cell counts as relaxed if no force is over 0.15 eV/Å. A learned potential proposes how the ions follow a strain or a field, and directions in which it slides are pinned. That can leave one cell's modulus a fifth too high. The moduli are Voigt's averages, an upper bound. Neighbours are counted within 0.4 Å of the sum of their covalent radii but not across four-membered rings, and their means are over the atoms. The mean bond length averages each kind of bond's median. The formation energy is from the elements' crystals and molecules, whose runs had their own cutoff and k-meshes, with no correction. The electrons' responses are plain r²SCAN's. The spectrum is of independent electrons on a finer mesh, with the empty bands raised by HSE06's shift. Tauc's line is fitted where α is 100,000 to 400,000 per cm. The index is at 1550 nm, from that spectrum alone. The index leaves out the defects' absorption, below the Tauc gap or under 0.25 eV in r²SCAN. A nearly gapless cell's index can be a fifth from the others'.", "check_against_measurements": {"summary": "Against measurements on chalcogenide films and glasses, this method's mean error, and its root-mean-square error in a change, were: density 3% low and 4% (32 cases, and 1 with no value); Young's modulus 14% low and 20% (32 cases); index 7% high and 11% (18 cases); dielectric constant κ 4% high and 24% (8 cases, and 2 with no value); Tauc gap 22% low and 29% (27 cases). Over amorphous materials of all sorts, they were 1% high and 2% for 50 bond lengths, and 1% high and 13% for 53 coordination numbers. Between like materials the Tauc gap did no better than predicting no change. There were too few cases to judge dielectric constant κ. No formation energy or thermal conductivity was compared.", "properties": {"density": {"bar": "met", "least_change_taken_as_resolved": "10%"}, "Young's modulus": {"bar": "missed, with an error in a change of 20%, against a bar of 13% and 44% for predicting no change", "least_change_taken_as_resolved": "22%"}, "refractive index": {"bar": "missed, with an error in a change of 11%, against a bar of 3.5% and 22% for predicting no change", "least_change_taken_as_resolved": "13%"}, "mean bond length": {"bar": "missed, with an error in a change of 2.7% among films, against a bar of 2% and 22% for predicting no change", "least_change_taken_as_resolved": "4%"}, "mean coordination number": {"bar": "missed, with an error in a change of 13% (15% among films), against a bar of 10% and 69% for predicting no change", "least_change_taken_as_resolved": "17%"}}, "failed": {"Tauc gap, between like materials": "an error in a change of 29%, against a bar of 9% and 24% for predicting no change"}}, "caution": "Some of these results are doubtful; see the notes after them.", "atoms_in_the_cell": {"Ge": 23, "S": 36, "Te": 41}, "density_g_per_cm3": 4.272, "youngs_modulus_gpa": 18.609, "mean_coordination": 2.48, "mean_bond_length_angstrom": 2.45, "formation_energy_ev_per_atom": -0.114, "static_dielectric_constant": 15.216, "refractive_index": 3.142, "tauc_gap_ev": 0.812, "bulk_modulus_gpa": 15.115, "shear_modulus_gpa": 7.186, "electronic_dielectric_constant": 9.188, "hse06_gap_between_levels_at_gamma_ev": 1.096, "failures": [], "structure_from_the_learned_potential": {"cubic_cell_side_angstrom": 14.637, "positions_angstrom": {"Ge": [[12.794, 2.231, 1.785], [3.465, 1.223, 5.864], [6.463, 2.357, 7.393], [10.572, 9.691, 3.382], [7.573, 14.464, 0.388], [6.28, 5.816, 0.133], [10.792, 1.444, 13.801], [0.802, 11.513, 1.325], [1.125, 3.79, 0.883], [5.936, 9.463, 14.202], [5.605, 0.247, 3.221], [10.392, 11.792, 5.419], [8.1, 14.367, 5.751], [3.938, 9.977, 11.438], [13.108, 11.773, 13.611], [11.927, 13.309, 8.171], [2.453, 13.646, 3.519], [10.948, 13.403, 11.518], [0.567, 10.336, 10.673], [3.678, 3.425, 13.151], [0.74, 2.264, 3.941], [8.258, 10.853, 0.783], [8.774, 14.592, 9.109]], "S": [[1.594, 2.484, 6.0], [6.942, 1.381, 1.87], [12.499, 12.505, 10.192], [4.613, 2.034, 4.147], [5.922, 13.481, 13.944], [10.761, 0.575, 8.364], [13.17, 1.823, 3.973], [2.864, 13.74, 5.676], [6.406, 9.981, 1.696], [10.217, 9.848, 1.197], [11.458, 0.572, 1.1], [8.861, 10.317, 4.691], [5.184, 7.439, 13.656], [7.958, 1.941, 5.752], [14.449, 2.078, 0.281], [2.195, 8.688, 11.032], [8.63, 1.095, 13.485], [4.143, 10.617, 13.568], [11.197, 7.56, 3.19], [10.717, 11.529, 7.585], [4.271, 13.35, 2.258], [4.642, 1.059, 7.737], [13.25, 11.927, 1.169], [11.726, 0.822, 11.873], [10.126, 13.94, 4.896], [6.573, 13.372, 4.504], [0.972, 4.307, 3.043], [8.765, 12.929, 1.46], [1.574, 0.778, 2.536], [1.139, 11.887, 3.513], [12.134, 11.032, 4.246], [7.569, 13.397, 7.673], [10.917, 12.183, 13.343], [3.267, 3.244, 0.694], [7.836, 10.283, 13.305], [8.849, 13.156, 10.815]], "Te": [[11.457, 4.015, 13.482], [10.973, 7.866, 8.002], [11.064, 7.703, 12.396], [8.944, 5.979, 7.192], [5.504, 8.253, 6.055], [11.589, 4.495, 1.58], [13.764, 5.457, 10.611], [11.547, 4.09, 9.69], [1.078, 14.285, 8.891], [10.9, 4.657, 5.698], [1.373, 8.719, 5.354], [13.949, 9.194, 8.508], [2.903, 8.386, 3.026], [12.546, 6.764, 5.084], [14.058, 13.819, 6.79], [13.309, 2.995, 7.815], [4.733, 10.915, 6.065], [6.074, 9.591, 10.065], [0.553, 5.867, 14.105], [8.7, 6.536, 0.586], [2.045, 13.255, 14.434], [0.653, 2.368, 9.642], [5.44, 4.664, 6.806], [14.635, 6.525, 8.227], [7.939, 6.438, 3.309], [3.236, 1.183, 11.837], [5.812, 0.266, 11.931], [7.65, 2.238, 9.697], [7.343, 6.991, 10.0], [2.704, 10.897, 7.887], [2.429, 5.444, 12.091], [5.174, 5.228, 9.508], [0.108, 13.488, 12.523], [9.069, 5.507, 12.091], [4.001, 12.174, 9.998], [6.23, 3.783, 13.149], [9.974, 9.069, 10.274], [3.061, 7.193, 6.902], [5.437, 5.504, 2.576], [13.663, 9.372, 12.771], [1.077, 8.907, 1.082]]}}, "structure_relaxed_by_dft": {"cubic_cell_side_angstrom": 14.63, "positions_angstrom": {"Ge": [[12.626, 2.351, 1.868], [3.466, 1.276, 5.888], [6.463, 2.423, 7.397], [10.584, 9.663, 3.373], [7.583, 14.46, 0.373], [6.253, 5.813, 0.235], [10.781, 1.392, 13.808], [0.818, 11.538, 1.349], [1.056, 3.991, 0.987], [5.877, 9.49, 14.228], [5.577, 0.31, 3.184], [10.388, 11.809, 5.393], [8.101, 14.402, 5.713], [3.933, 9.831, 11.389], [13.107, 11.654, 13.565], [11.936, 13.322, 8.133], [2.418, 13.736, 3.518], [10.985, 13.373, 11.476], [0.682, 10.13, 10.544], [3.542, 3.444, 13.195], [0.703, 2.364, 3.991], [8.259, 10.858, 0.77], [8.795, 14.61, 9.072]], "S": [[1.592, 2.551, 6.048], [6.885, 1.428, 1.783], [12.542, 12.492, 10.138], [4.629, 2.091, 4.171], [5.976, 13.372, 13.935], [10.794, 0.614, 8.339], [13.122, 1.899, 4.041], [2.887, 13.786, 5.66], [6.372, 10.082, 1.708], [10.208, 9.839, 1.18], [11.536, 0.517, 1.08], [8.863, 10.318, 4.676], [5.067, 7.454, 13.842], [7.979, 1.976, 5.756], [14.314, 2.321, 0.364], [2.245, 8.454, 11.051], [8.605, 1.118, 13.454], [4.131, 10.654, 13.475], [11.244, 7.559, 3.182], [10.704, 11.548, 7.572], [4.216, 13.413, 2.219], [4.637, 1.109, 7.773], [13.222, 11.791, 1.134], [11.747, 0.798, 11.875], [10.135, 13.962, 4.864], [6.574, 13.407, 4.437], [0.896, 4.453, 3.164], [8.835, 12.938, 1.408], [1.549, 0.904, 2.547], [1.081, 11.983, 3.54], [12.133, 11.045, 4.232], [7.581, 13.411, 7.632], [10.92, 12.102, 13.275], [3.194, 3.346, 0.765], [7.812, 10.213, 13.297], [8.888, 13.136, 10.759]], "Te": [[11.423, 3.984, 13.554], [10.949, 7.952, 7.952], [11.161, 7.575, 12.41], [9.037, 5.961, 7.071], [5.554, 8.243, 5.958], [10.952, 4.346, 1.721], [13.195, 6.353, 10.298], [11.611, 4.057, 9.905], [1.133, 14.069, 8.804], [11.091, 4.631, 5.708], [1.512, 8.78, 5.272], [14.143, 9.061, 8.221], [3.204, 8.575, 3.049], [12.66, 6.822, 5.136], [14.043, 13.853, 6.725], [13.477, 3.078, 8.085], [4.926, 10.983, 6.109], [6.079, 9.393, 10.039], [0.704, 6.082, 14.157], [8.662, 6.635, 0.61], [2.002, 13.354, 14.491], [0.734, 2.084, 9.83], [5.401, 4.728, 6.803], [14.57, 6.262, 7.815], [8.053, 6.483, 3.394], [3.232, 1.075, 12.057], [5.784, 0.132, 11.949], [7.661, 2.236, 9.72], [7.36, 6.853, 9.998], [2.765, 10.853, 7.743], [1.624, 4.732, 11.937], [5.162, 5.137, 9.553], [0.257, 13.136, 12.363], [9.138, 5.333, 12.203], [3.846, 12.069, 10.042], [6.093, 3.945, 13.027], [9.96, 9.003, 10.276], [3.183, 7.279, 6.962], [5.578, 5.348, 2.684], [13.689, 9.252, 12.707], [1.337, 8.977, 1.111]]}}, "notes_on_the_results": {"known_limit": "A later test found that the cells of amorphous Ge₂₃Te₄₁S₃₆ have partly unmixed. On average, Te is 67% of the atoms in a cell's richer half and 20% in the other, where a random mix would give about 49% and 33%. The means over the cells may therefore depend on their size, and needn't be a uniform film's. "}, "run_times": ["melt and quench on a learned NEP in LAMMPS, and an anneal on PET-MAD-S 1.6, 6 runs (100 atoms): 942 to 2,026 s each on 4 vCPUs (AMD EPYC).", "r²SCAN+rVV10 relaxation in VASP, 6 runs (100 atoms): 963 to 1,762 s each on 16 vCPUs (AMD EPYC, Intel Xeon).", "r²SCAN response to a field in VASP, 3 runs (100 atoms): 3,337 to 8,809 s each on 16 vCPUs (AMD EPYC).", "r²SCAN+rVV10 elastic constants in VASP, 6 runs (100 atoms): 869 to 1,683 s each on 16 vCPUs (AMD EPYC, Intel Xeon).", "HSE06 levels in VASP, 4 runs (100 atoms): 149 to 265 s each on 16 vCPUs (AMD EPYC).", "r²SCAN optical spectrum in VASP, 4 runs (100 atoms): 633 to 903 s each on 16 vCPUs (AMD EPYC).", "r²SCAN+rVV10 force constants in VASP, 2 runs (100 atoms): 639 to 1,025 s each on 16 vCPUs (AMD EPYC, Intel Xeon).", "r²SCAN response to a field in VASP, with no result: 5,976 s on 16 vCPUs (Intel Xeon)."]}